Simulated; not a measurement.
{"material": "amorphous SiO₂/largely crystalline HfO₂ with an oxide layer of 75% Gd and 25% Mg", "family": "dipole layers between amorphous silica and largely crystalline hafnia", "design": {"dopant": "Gd", "codopant": "Mg", "share": 25}, "added_cations_1e14_per_cm2": {"Gd": 5.44, "Mg": 1.81}, "method": "Learned potentials made this structure. NEP89 quenched the two films, and PET-MAD relaxed them, and then, with every mass set to 25 u, melted the middle of the stack at 5000 K, held it at 3200 K for 4.5 ps, cooled it to 1400 K in 9 ps and then to 100 K, and relaxed it. r²SCAN in VASP at 420 eV (PAW, Γ point, dipole correction) then relaxed it for up to 12 steps, towards 0.12 eV/Å. Atoms tagged 0 stayed where the potentials put them, and those tagged 2 moved as one body. A threshold shift is the vacuum step of a blank, which is the same stack with a layer of HfO₂, less this stack's. The learned potential is poor for open 4f shells, so it melted Y in place of Gd, and only the DFT relaxation tells the two apart. There Gd is trivalent, with its 4f electrons held in the core, so their levels are left out of the gap. Our DFT code has no PAW file of Eu, Gd or Yb with 4f in the core, so VASP calculated these cells. The undoped ones are our DFT code's.", "check_against_measurements": "This method missed its check: for six elements, differences between mean shifts were 0.32 V off, where 0.25 was allowed and predicting no change gives 0.44. That supports a large change's direction, and not its size. The other quantities are unchecked. Measured with Gd alone, in other stacks: about −0.35 V from a cap of unknown dose, though +0.11 V without the gate's silicon overlayer (Caraveo-Frescas et al., Applied Physics Letters, 2012).", "limits": "There is no silicon channel, gate metal or fixed charge, and the layer was put at the interface by hand. The potentials have no explicit long-range electrostatics. PET-MAD's energies favour large dipoles more than r²SCAN's do, so it probably exaggerates differences between layers. The slab's free faces can set its gap. The melt's height is fixed by an assumed volume for each oxide, which the added thickness mostly repeats.", "note": "This is one small glass. Its step scatters from glass to glass by 0.6 to 1.2 V, depending on the layer, so only the mean of many is a prediction. A state's shares are of its weight inside VASP's PAW spheres, and another division would give other shares.", "zero_of_the_shifts": "The blank only adds HfO₂ to HfO₂, which should shift nothing, yet its vacuum step lies 0.26 ± 0.05 V from that of the stack with no layer, for an unknown cause. So the zero of these shifts is unsure by about that much, and those from the blank were mostly more negative than the measured ones.", "threshold_shift_of_all_cells_V": {"mean": -0.456, "standard_error": 0.075, "cells": 126, "mean_from_the_stack_with_no_layer": -0.186}, "r2SCAN": {"vacuum_step_hafnia_less_silica_eV": -1.368, "slab_gap_eV": 4.189, "highest_filled_state_shares": {"Si": 0.0, "O": 0.92, "Hf": 0.06, "Gd": 0.02, "Mg": 0.0}, "lowest_empty_state_shares": {"Si": 0.0, "O": 0.14, "Hf": 0.81, "Gd": 0.05, "Mg": 0.0}, "threshold_shift_V": -0.258, "largest_force_left_eV_per_angstrom": 0.555, "dopants": {"Gd": {"effective_coordination_number": 5.29, "oxygen_bond_angstrom": 2.284, "share_of_its_oxygens_on_Si": 0.52, "share_of_its_oxygens_on_Hf": 0.65}, "Mg": {"effective_coordination_number": 4.39, "oxygen_bond_angstrom": 2.001, "share_of_its_oxygens_on_Si": 0.33, "share_of_its_oxygens_on_Hf": 0.67}}, "Si_O_Si_bridges": 38, "oxygens_on_one_Si": 20, "O_O_bonds": 0}, "structure_from_the_learned_potentials": {"cell_angstrom": [10.5, 10.5, 29.0], "elements": "Si Si O O Si O O Si O Si Si Si O O O O Si Si O O O O Si O O O O O Si O Si O O O O O Si O Si O Si O O O O O O O O O Si O Si Si Si Si O Si O O O O O Si Si O O O O O O Si O O O O O O Hf O O O O O Hf O O Hf O Hf O O Hf O O O Hf Hf O Hf Hf O O Hf O O O O Hf Hf O Hf Hf Hf O O O O Hf O O O O O O O Hf O Hf Hf O O Hf O O O O Hf Hf Hf O Hf O O O Gd O O O Mg Mg O O O O O O Gd O Gd Gd Gd Gd", "tags": "1001111011100101110100101010010110101001110001111110100011100001001110101122122121122222211111211212222112122221212111122211111121222121212111221111111111111111111", "positions_angstrom": [[0.722, 7.044, 14.788], [10.06, 7.42, 6.303], [2.42, 7.739, 7.442], [3.6, 8.074, 9.763], [2.289, 0.037, 15.093], [2.759, 3.847, 12.168], [7.409, 5.266, 10.559], [6.4, 3.985, 6.85], [4.462, 1.142, 10.288], [4.018, 4.722, 11.596], [7.783, 1.997, 15.125], [7.18, 6.887, 5.997], [9.618, 8.591, 7.355], [5.089, 1.201, 13.265], [2.889, 2.609, 8.366], [0.245, 9.446, 9.857], [10.264, 3.208, 10.856], [7.53, 3.934, 9.655], [6.654, 5.325, 5.907], [10.368, 4.459, 11.843], [2.307, 5.9, 5.646], [6.117, 7.909, 5.266], [7.443, 6.786, 10.993], [0.992, 3.598, 6.84], [4.124, 4.42, 9.996], [8.722, 7.001, 5.438], [8.749, 7.4, 10.198], [6.251, 1.048, 8.414], [8.091, 9.01, 7.72], [10.177, 5.88, 14.489], [3.432, 8.661, 8.292], [1.978, 0.399, 10.707], [1.186, 8.083, 13.594], [0.709, 1.144, 8.287], [0.764, 3.369, 9.556], [4.889, 4.062, 7.419], [8.096, 8.669, 13.089], [2.571, 5.163, 8.12], [4.986, 8.916, 5.892], [3.685, 6.347, 11.759], [1.465, 0.032, 9.225], [6.846, 0.76, 11.173], [0.806, 8.001, 5.399], [0.138, 6.085, 7.064], [6.625, 2.439, 6.269], [6.796, 9.613, 13.182], [6.28, 3.012, 10.022], [8.934, 8.779, 14.448], [9.073, 9.338, 11.838], [8.831, 3.113, 10.081], [4.412, 7.694, 11.093], [2.778, 10.134, 8.285], [9.219, 8.946, 10.216], [1.266, 2.675, 8.175], [3.678, 4.028, 8.486], [6.469, 0.862, 6.789], [5.974, 7.447, 10.695], [6.544, 0.677, 12.765], [7.692, 1.546, 13.567], [7.447, 4.266, 8.049], [7.717, 10.283, 6.733], [4.834, 8.659, 7.498], [3.55, 8.438, 5.205], [5.966, 1.434, 9.954], [1.484, 5.181, 6.895], [7.299, 7.582, 7.483], [5.303, 4.395, 12.488], [8.146, 9.624, 9.22], [8.522, 0.84, 16.025], [5.354, 0.035, 5.864], [4.092, 8.732, 12.272], [2.321, 7.546, 5.827], [2.888, 3.091, 17.908], [0.126, 9.718, 17.98], [3.687, 4.397, 23.744], [6.132, 7.891, 23.792], [10.289, 7.746, 19.514], [6.452, 6.139, 21.98], [7.569, 0.892, 22.259], [5.042, 4.671, 19.767], [3.731, 6.136, 21.783], [4.903, 7.625, 19.5], [2.621, 9.392, 18.078], [8.986, 9.639, 21.783], [7.57, 4.39, 22.266], [8.94, 7.892, 23.74], [3.686, 0.892, 23.735], [2.321, 7.888, 22.261], [6.128, 0.887, 23.784], [2.976, 4.536, 16.522], [2.559, 6.217, 17.872], [2.974, 0.952, 19.893], [9.296, 9.621, 19.616], [1.096, 3.854, 15.87], [8.934, 0.894, 23.736], [8.136, 9.366, 17.819], [3.413, 7.703, 13.885], [10.234, 6.139, 23.369], [4.943, 6.716, 14.519], [2.321, 4.391, 22.266], [4.986, 9.637, 23.363], [6.451, 2.642, 21.977], [1.206, 9.64, 21.981], [8.813, 6.226, 19.574], [0.716, 0.024, 15.558], [6.131, 4.386, 23.795], [5.13, 4.779, 16.896], [8.98, 2.645, 21.783], [4.983, 6.138, 23.371], [2.318, 0.891, 22.264], [3.73, 2.647, 21.785], [9.837, 3.946, 16.808], [7.572, 7.889, 22.265], [3.834, 2.867, 19.668], [1.202, 6.139, 21.974], [8.044, 4.348, 20.134], [0.033, 2.617, 18.114], [7.841, 8.018, 20.171], [9.54, 9.577, 16.224], [8.938, 4.397, 23.741], [3.734, 9.637, 21.779], [1.201, 2.64, 21.974], [7.874, 0.874, 19.901], [2.42, 7.827, 20.114], [2.513, 4.398, 20.218], [10.419, 0.821, 19.936], [1.303, 7.886, 18.174], [3.153, 9.171, 15.14], [10.233, 9.639, 23.37], [3.61, 6.116, 19.682], [0.882, 7.887, 23.791], [0.877, 0.891, 23.793], [4.983, 2.64, 23.37], [9.907, 5.446, 18.06], [0.881, 4.387, 23.791], [7.245, 6.222, 18.312], [3.69, 7.89, 23.734], [3.902, 9.436, 19.593], [10.232, 2.64, 23.368], [6.422, 4.331, 18.357], [5.544, 2.421, 18.757], [9.191, 2.424, 19.668], [6.457, 9.638, 21.972], [8.98, 6.142, 21.783], [7.73, 7.168, 12.572], [1.612, 1.027, 17.991], [3.813, 3.708, 14.912], [2.23, 0.626, 13.558], [5.494, 9.923, 18.569], [6.573, 8.16, 18.643], [4.487, 1.863, 15.079], [2.193, 6.173, 14.874], [0.058, 1.88, 11.783], [0.408, 7.795, 16.243], [6.287, 2.052, 15.789], [8.047, 3.016, 17.955], [8.506, 3.447, 15.267], [1.014, 4.36, 13.592], [3.021, 1.071, 16.089], [6.812, 0.925, 17.82], [0.584, 10.374, 12.31], [3.349, 1.68, 11.911], [5.702, 4.811, 14.569]]}, "structure_after_r2SCAN": {"cell_angstrom": [10.5, 10.5, 29.0], "elements": "Si Si O O Si O O Si O Si Si Si O O O O Si Si O O O O Si O O O O O Si O Si O O O O O Si O Si O Si O O O O O O O O O Si O Si Si Si Si O Si O O O O O Si Si O O O O O O Si O O O O O O Hf O O O O O Hf O O Hf O Hf O O Hf O O O Hf Hf O Hf Hf O O Hf O O O O Hf Hf O Hf Hf Hf O O O O Hf O O O O O O O Hf O Hf Hf O O Hf O O O O Hf Hf Hf O Hf O O O Gd O O O Mg Mg O O O O O O Gd O Gd Gd Gd Gd", "tags": "1001111011100101110100101010010110101001110001111110100011100001001110101122122121122222211111211212222112122221212111122211111121222121212111221111111111111111111", "positions_angstrom": [[0.976, 7.279, 14.709], [10.06, 7.42, 6.303], [2.42, 7.739, 7.442], [3.676, 8.07, 9.735], [2.602, 0.311, 14.822], [2.77, 4.099, 12.208], [7.458, 5.295, 10.546], [6.4, 3.985, 6.85], [4.55, 0.952, 10.253], [4.041, 4.92, 11.607], [8.293, 2.341, 14.717], [7.18, 6.887, 5.997], [9.618, 8.591, 7.355], [5.341, 1.463, 13.1], [2.889, 2.609, 8.366], [0.356, 9.358, 9.688], [10.269, 3.451, 10.827], [7.525, 3.943, 9.665], [6.654, 5.325, 5.907], [10.26, 4.846, 11.614], [2.307, 5.9, 5.646], [6.117, 7.909, 5.266], [7.571, 6.825, 10.955], [0.992, 3.598, 6.84], [4.064, 4.399, 10.031], [8.722, 7.001, 5.438], [8.904, 7.382, 10.184], [6.251, 1.048, 8.414], [8.091, 9.01, 7.72], [10.412, 6.049, 14.732], [3.432, 8.661, 8.292], [1.818, 0.59, 10.697], [1.335, 8.206, 13.402], [0.709, 1.144, 8.287], [0.775, 3.412, 9.538], [4.889, 4.062, 7.419], [8.248, 8.801, 13.008], [2.571, 5.163, 8.12], [4.986, 8.916, 5.892], [3.81, 6.55, 11.756], [1.463, 0.035, 9.22], [7.019, 0.764, 11.045], [0.806, 8.001, 5.399], [0.138, 6.085, 7.064], [6.625, 2.439, 6.269], [6.988, 9.796, 13.174], [6.262, 3.019, 10.03], [9.186, 8.971, 14.302], [9.206, 9.415, 11.737], [8.836, 3.114, 10.112], [4.594, 7.837, 11.025], [2.778, 10.134, 8.285], [9.362, 8.931, 10.147], [1.266, 2.675, 8.175], [3.678, 4.028, 8.486], [6.469, 0.862, 6.789], [6.136, 7.534, 10.606], [6.754, 0.836, 12.641], [8.039, 1.716, 13.232], [7.447, 4.266, 8.049], [7.717, 10.283, 6.733], [4.834, 8.659, 7.498], [3.55, 8.438, 5.205], [6.019, 1.413, 9.934], [1.484, 5.181, 6.895], [7.299, 7.582, 7.483], [5.391, 4.579, 12.369], [8.206, 9.596, 9.224], [8.888, 1.165, 15.685], [5.354, 0.035, 5.864], [4.36, 8.954, 12.138], [2.321, 7.546, 5.827], [3.417, 3.57, 17.615], [0.599, 10.294, 17.578], [4.257, 4.98, 23.375], [6.702, 8.474, 23.423], [10.82, 8.355, 19.198], [7.022, 6.722, 21.611], [8.139, 1.474, 21.891], [5.587, 5.241, 19.471], [4.301, 6.719, 21.415], [5.422, 8.21, 19.155], [3.088, 9.976, 17.801], [9.556, 10.222, 21.414], [8.14, 4.973, 21.897], [9.51, 8.474, 23.372], [4.256, 1.475, 23.366], [2.89, 8.471, 21.893], [6.697, 1.469, 23.416], [3.357, 5.029, 16.201], [3.055, 6.772, 17.58], [3.5, 1.527, 19.616], [9.819, 10.193, 19.275], [1.567, 4.15, 15.656], [9.504, 1.476, 23.367], [8.604, 9.86, 17.556], [3.606, 7.945, 13.735], [10.804, 6.722, 23.0], [5.16, 7.044, 14.366], [2.891, 4.973, 21.897], [5.555, 10.22, 22.994], [7.021, 3.224, 21.609], [1.776, 10.222, 21.613], [9.369, 6.808, 19.226], [0.929, 0.336, 14.915], [6.701, 4.969, 23.426], [5.596, 5.329, 16.656], [9.549, 3.227, 21.415], [5.553, 6.72, 23.002], [2.887, 1.474, 21.895], [4.3, 3.23, 21.416], [10.304, 4.567, 16.475], [8.142, 8.472, 21.896], [4.398, 3.446, 19.335], [1.772, 6.721, 21.606], [8.586, 4.921, 19.777], [0.524, 3.314, 17.89], [8.374, 8.589, 19.828], [9.909, 9.916, 15.966], [9.508, 4.98, 23.372], [4.304, 10.22, 21.41], [1.77, 3.222, 21.605], [8.401, 1.455, 19.539], [2.966, 8.387, 19.773], [3.076, 4.976, 19.862], [10.918, 1.4, 19.564], [1.835, 8.436, 17.871], [3.308, 9.374, 15.046], [10.803, 10.221, 23.002], [4.16, 6.684, 19.325], [1.452, 8.47, 23.422], [1.446, 1.474, 23.424], [5.552, 3.222, 23.002], [10.484, 6.027, 17.783], [1.451, 4.97, 23.423], [7.806, 6.792, 17.956], [4.26, 8.473, 23.365], [4.413, 10.004, 19.247], [10.802, 3.223, 23.0], [6.924, 4.935, 18.035], [6.106, 3.014, 18.43], [9.68, 3.045, 19.314], [7.026, 10.221, 21.603], [9.55, 6.724, 21.414], [7.831, 7.275, 12.547], [2.058, 1.666, 17.792], [4.292, 4.113, 14.771], [2.648, 0.695, 13.237], [5.954, 10.479, 18.152], [7.083, 8.692, 18.297], [4.862, 2.282, 14.847], [2.466, 6.51, 14.837], [0.25, 2.376, 12.029], [0.743, 8.219, 16.06], [6.808, 2.639, 15.345], [8.567, 3.669, 17.514], [9.292, 3.613, 14.742], [0.856, 4.345, 13.362], [3.295, 1.432, 15.735], [7.325, 1.476, 17.495], [0.584, 10.651, 12.549], [3.408, 1.942, 11.66], [6.161, 5.199, 14.343]]}, "run_times": ["melt and quench of 2 cells with the learned potential PET-MAD, 64 runs (163 atoms): 2,871 to 4,697 s each on 4 vCPUs (AMD EPYC).", "r²SCAN relaxation in VASP, 126 runs (163 atoms): 988 to 4,144 s each on 16 vCPUs (AMD EPYC, Intel Xeon).", "HSE06 single point in VASP, 4 runs (163 atoms): 1,244 to 1,640 s each on 16 vCPUs (AMD EPYC, Intel Xeon)."]}